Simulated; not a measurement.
{"fragment": "CCHC", "formula": "C3H", "face": "Ir(211)", "about": "Part of a network of reactions for the thermal atomic layer deposition of Ir on itself. The slab was cut from the crystal at rev-vdW-DF2's lattice (a = 3.859 Å), and is 8.5 Å thick, with its lowest 50% of atoms held. It has (111) terraces three atoms wide, between (100) steps. In rev-vdW-DF2's tests of this slab with Cl, CO and an adatom, a finer k-mesh than the energies' moved an energy of adsorption by up to 0.008 eV (0.4%), a wider cell (where the site was the same) by 0.009 eV (0.5%), and more held layers by 0.02 eV (1.2%), where the percentages are of those energies' mean size.", "method": "Plane-wave PAW DFT. rev-vdW-DF2 made the structures and vibrations, from starts that learned potentials proposed, and r²SCAN+rVV10, optB88-vdW and RPBE are single points on those structures. optB88-vdW is close kin to rev-vdW-DF2, so their agreement shows little, and RPBE has no dispersion, so it binds large fragments too weakly. A star marks what is adsorbed. Each fragment is alone in its cell on a clean face, where a film that grows is crowded and rough. Energies are electronic, with no zero-point energy unless they say so. The slab is Ir72, with its lowest 36 atoms held, in a cell of 1.09 nm² by 25 Å, with a dipole correction. Its k-mesh is 2×2 shifted for structures and 3×3 shifted for energies, which are extrapolated from a Gaussian smearing of 0.2 eV. Each energy had a search for lower electronic states. rev-vdW-DF2's also tested for a magnet, and the other methods have spin only where it found one. Free molecules and solids were relaxed in rev-vdW-DF2 too, in cells and meshes of their own, and each method has one cutoff for them and the slab. Atoms count as bonded within 1.22 times the sum of their covalent radii plus 0.1 Å, and hollows of different stacking aren't told apart. Wavenumbers are with the slab held still, so by the reduced mass the stretch of a bond to one of its atoms is too low, by up to about half where that atom is much the lighter.", "search": "The learned potential PET-MAD relaxed 112 starts, which were made by docking it at random sites. It then tried 64 changes to the lowest. Another learned potential relaxed 144 more starts. DFT relaxed 5 of the proposed structures.", "known_errors": ["Against 9 binding energies of H, O and small molecules on Ru, Rh and Ir, derived from measurements, the mean absolute error was 0.33 eV (29% of the mean size) in rev-vdW-DF2, 0.49 (43%) in r²SCAN+rVV10, 0.33 (29%) in optB88-vdW and 0.29 (25%) in RPBE. In rev-vdW-DF2, all of them were too strong. RPBE's error is mostly that of NH₃ and two alkanes, which it binds too weakly or not at all. In rev-vdW-DF2, 7 differences between them of over 0.2 eV (0.61 on average) were 25% off, and 100% had the right sign. So rev-vdW-DF2 missed our pass mark (0.2 eV and 25%, with differences under 50% off and 85% right in sign). Trends between faces are barely tested. No measured case had a halogen, a precursor or a large ligand, or was on Mo or a compound.", "A random 75 early fragments were searched again, about three times as hard and from another seed. In rev-vdW-DF2 that found a state over 0.1 eV lower (3% of a mean formation energy) in 6 of them, by at most 0.8 eV. The larger ones among them had had about 50 to 65 starts on PET-MAD, where later ones have 112."], "first_starts_that_became_something_else_on_PET-MAD": {"cyclo[CCCH]*": 11, "CHCC*": 2, "CHC* + C*": 1}, "formation_energy_eV": {"reaction": "3 CH4(g) → CCHC* + 5.5 H2(g)", "rev-vdW-DF2": 3.23, "r²SCAN+rVV10": 3.42, "optB88-vdW": 3.37, "RPBE": 4.29, "range": "1.06 eV, 30% of their mean size (0.19 eV without RPBE)", "signs": "agree"}, "in_rev-vdW-DF2": {"bonded": "C to 2 Ir; C to 1 Ir; C to 3 Ir", "bonds_to_the_slab_Å": {"C1–Ir(s)": [1.9, 2.0], "C2–Ir(s)": [2.46], "C4–Ir(s)": [1.97, 2.05, 2.07]}, "own_bonds_Å": {"C1–C2": 1.41, "C2–H3": 1.09, "C2–C4": 1.45}, "bader_charge_e": -0.61, "bader_charges_e": {"C1": -0.34, "C2": -0.02, "H3": 0.11, "C4": -0.35}, "work_function_eV": {"clean": 5.53, "with_it": 5.33}, "d_band_centre_of_the_bonded_atoms_when_clean_eV": -2.1, "largest_move_of_a_slab_atom_Å": 0.15, "wavenumbers_cm-1": "249 329 368 438 485 544 643 761 1114 1181 1261 3075", "poses_and_their_eV_above_it_on_the_structures_mesh": [["C to 2 Ir; C to 1 Ir; C to 3 Ir", 0.0], ["C to 3 Ir (×2); C to 1 Ir", 0.19], ["C to 3 Ir; C to 1 Ir; C to 2 Ir", 0.22], ["C to 3 Ir (×2); C to 1 Ir", 0.42], ["C to 1 Ir; C to 3 Ir", 0.6]], "structure_Å": "C1 0.00 0.00 1.21; C2 0.35 1.36 1.26; H3 0.10 2.06 2.06; C4 1.20 1.73 0.15; Ir(s) 0.58 -1.43 0.10; Ir(s) -1.63 0.45 0.13; Ir(s) -0.14 2.22 -1.35; Ir(s) 2.02 0.45 -1.22; Ir(s) 2.39 3.10 -0.61"}, "run_times": ["a search for a fragment's poses with the learned potential PET-MAD (76 atoms): 472 s on 16 vCPUs (AMD EPYC).", "relaxations with a learned potential, and not DFT (76 atoms): 26 s on one shared H100.", "rev-vdW-DF2 relaxation of a slab, 6 runs (72 to 76 atoms): 37 to 206 s each on 16 vCPUs (AMD EPYC, Intel Xeon).", "rev-vdW-DF2 single point on a slab, with a search for lower electronic states, 3 runs (72 to 76 atoms): 23 to 314 s each on 16 vCPUs (AMD EPYC).", "r²SCAN+rVV10 single point on a slab, with a search for lower electronic states, 2 runs (72 to 76 atoms): 120 to 217 s each on 16 vCPUs (AMD EPYC).", "optB88-vdW single point on a slab, with a search for lower electronic states, 2 runs (72 to 76 atoms): 48 to 185 s each on 16 vCPUs (AMD EPYC).", "RPBE single point on a slab, with a search for lower electronic states, 2 runs (72 to 76 atoms): 37 to 62 s each on 16 vCPUs (AMD EPYC, Intel Xeon).", "rev-vdW-DF2 force constants of an adsorbate by finite differences in the DFT code (76 atoms): 611 s on 16 vCPUs (Intel Xeon)."]}